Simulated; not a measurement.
{"property": "adsorption energy", "adsorbate": "EtCOOH", "adsorbate_name": "propionic acid", "adsorbate_formula": "C3H6O2", "surface": "amorphous SiO₂ with 4.1 OH per nm²", "series": ["Adsorption of the carboxylic acids, RCOOH, on amorphous SiO₂ with 4.1 OH per nm², changing the group R", "Adsorption of ethyl compounds, EtX, on amorphous SiO₂ with 4.1 OH per nm², changing the head group X", "Adsorption of EtCOOH on hydroxylated amorphous oxides, changing the oxide", "Adsorption of EtCOOH on hydroxylated SiO₂, changing its form and face", "Adsorption of EtCOOH on the metals, nitrides and oxides that meet in selective deposition, changing the surface", "Adsorption of EtCOOH on amorphous SiO₂, changing how the surface is ended"], "definition": "The energy of the slab with one adsorbate, less those of the relaxed clean slab and the free adsorbate, so that a negative one means binding. It has no zero-point, thermal or spin–orbit term.", "method": "Plane-wave PAW DFT in our DFT code, with a dipole correction and Gaussian smearing of 0.01 eV, extrapolated to none. r²SCAN+rVV10 relaxed the slabs at a cutoff of 570 eV with the Γ point. rev-vdW-DF2, RPBE-D3, HSE06-D3 and ωB97M-V are self-consistent single points on those structures, at 510 eV (570 for ωB97M-V). D3 is the dftd3 library's, with zero damping for RPBE and Becke–Johnson damping for HSE06. VASP 6.6.1 repeated the main single points at 600 eV, from two starts of the spins and with a free moment. The free adsorbate is in a box, at Γ, relaxed from a conformer that the learned potential OrbMol chose. Our DFT code's cutoffs are the middle of a smooth edge, and its single points have its search for lower electronic states. The slab's runs have no spin, and that with the adsorbate was tested for a magnetic state.", "slab": "The slab was cut from a glass that the learned potential PET-MAD-S 1.6 quenched from the melt, and that r²SCAN+rVV10 relaxed to zero stress. Its lower part is held, and the cut bonds there are capped with H or OH. That potential chose which silanols to condense, and annealed the top, and r²SCAN+rVV10 then chose among several forms. Its cell has 60 O, 29 Si and 12 H, and one adsorbate on one side, which is 0.69 per nm².", "search": "The learned potential PET-MAD with D3 and another learned potential proposed poses from 240 starts and 48 further moves. DFT took a few steps in 10 trials, and went on to relax 4. The search was for the whole molecule, and didn't look for its reactions, whose products may lie much lower. Starts were put in contact, so a barrier may lie between the gas and a structure here.", "known_errors": "Against 14 measured energies of small molecules on hydroxylated silica, r²SCAN+rVV10 failed our check. It missed them by 0.51 eV on average (95% of their mean), mostly binding too strongly, and changes between like cases by 0.30 eV (326%). The other methods' errors in the energies were 83% in rev-vdW-DF2, 78% in RPBE-D3, 101% in HSE06-D3 and 93% in ωB97M-V. All but one of those cases set a powder against the best site of a small patch of glass, which has deep hollows and strained Si. They leave out additions across a Si–O bond, by a rule made after the first results. On quartz, the one crystal, r²SCAN+rVV10's error was 5%. In 76 adsorptions of molecules on silicon and, less often, its oxide and nitride, mostly weak ones, the mean differences from our values corrected to CCSD(T) were 8% (0.05 eV) for r²SCAN+rVV10, 10% for rev-vdW-DF2, 12% for ωB97M-V, 15% for RPBE-D3 and 17% for HSE06-D3. In 70 random cases, two searches that were at least as thorough as this one differed by over 0.05 eV in five (by up to 1.2 eV, or about 50%), and in a sixth only one of them found a minimum with the molecule whole. So a lower structure is missed in a few per cent or more. In 25 cases, 1.3 to 2 times the area moved the energy by 0.02 eV on average (1%), and 0.19 at most. In 27 cases on nine crystalline faces, a slab half as thick again moved it by 0.01 eV on average (1%) and 0.08 at most, but on rutile TiO₂(110) the thickness moved it by up to 0.3 eV (12%). ", "notes": ["This is one patch of 1.5 nm² of one glass, whose sites differ from each other and from other patches'. It has strained small rings, and hollows about 5 Å deep.", "The energies here count from a higher, metastable form."], "adsorption_energy_eV": {"r²SCAN+rVV10": -1.18, "rev-vdW-DF2": -1.11, "RPBE-D3": -1.05, "HSE06-D3": -1.21, "ωB97M-V": -1.19, "r²SCAN+rVV10 in VASP": -1.19}, "agreement": "The 5 functionals agree on the sign. They span 0.16 eV, or 14% of r²SCAN+rVV10's value.", "log10_of_the_desorption_rate_per_s": {"about": "Only an estimate, which takes the binding energy for the barrier. Its prefactor of 1e16 per second is assumed, and could be off by two or three powers of ten. Each 0.1 eV of error in the energy is about another, and r²SCAN+rVV10 mostly binds too strongly, so the true rate is probably higher, and may lie outside the range. A reaction may come first.", "150 °C": {"r²SCAN+rVV10": 2, "range_over_the_functionals": [2, 3]}, "300 °C": {"r²SCAN+rVV10": 6, "range_over_the_functionals": [5, 7]}}, "in_r²SCAN+rVV10": {"geometry": {"about": "A bond here is a distance within 0.4 Å of the sum of two covalent radii, or 0.3 Å with H.", "binding": "No atom of it is within bonding distance of the surface. It donates 1 hydrogen bond and accepts 1 hydrogen bond.", "hydrogen_bonds_ang": [{"surface O–H···O": 1.72}, {"adsorbate O–H···O": 1.85}], "height_of_its_lowest_C_over_the_outermost_O_ang": -1.11, "its_most_changed_bonds_free_and_adsorbed_ang": {"C–O": [[1.356, 1.332], [1.204, 1.22]], "O–H": [[0.968, 0.98]]}, "largest_move_in_the_slab_but_for_H_ang": {"O": 0.11}, "shortest_distance_to_its_periodic_images_ang": 8.13}, "parts_of_the_energy_eV": {"straining_the_slab": 0.07, "straining_the_adsorbate": 0.04, "joining_the_two_in_those_shapes": -1.29}, "rVV10's_term_within_the_whole_eV": -0.36, "bader_charges_e": {"net_on_the_adsorbate's_atoms": 0.01, "at_its_closest_bonds_before_and_after": {"surface H (which had bonds to 1 O)": [0.62, 0.67], "adsorbate O (which had bonds to 1 C)": [-1.23, -1.27], "adsorbate H (which had bonds to 1 O)": [0.59, 0.64], "surface O (which had bonds to 1 H and 1 Si)": [-1.44, -1.43]}}, "dipole_of_the_free_adsorbate_debye": 1.65, "shift_of_the_vacuum_level_on_adsorption_eV": 0.04, "other_relaxed_structures": [{"binding": "No atom of it is within bonding distance of the surface. It donates 1 hydrogen bond and accepts 2 hydrogen bonds.", "energy_from_the_same_zero_eV": -1.17}, {"binding": "No atom of it is within bonding distance of the surface. It accepts 2 hydrogen bonds.", "energy_from_the_same_zero_eV": -1.08}], "structure": {"about": "In Å, from the slab's nearest atom, with z along the outward normal.", "cell_ang": [[12.048, 0.0, 0.0], [-0.184, 12.041, 0.0], [0.0, 0.0, 32.0]], "adsorbate": ["C 4.34 -0.02 -0.72", "C 3.78 -1.43 -0.80", "C 2.32 -1.55 -0.47", "O 1.59 -0.61 -0.20", "O 1.90 -2.81 -0.50", "H 5.40 -0.04 -0.98", "H 3.83 0.64 -1.42", "H 4.23 0.39 0.28", "H 3.91 -1.87 -1.79", "H 4.32 -2.11 -0.12", "H 0.94 -2.87 -0.29"], "nearest_atoms_of_the_slab": ["H 0.00 0.00 0.00", "O -0.69 -3.71 -0.11", "H -0.86 -4.19 0.71", "O 2.08 2.48 -2.17", "O -0.80 0.57 -0.05", "H 7.66 -1.01 0.22", "O 2.06 -2.79 -3.66", "O 1.82 -0.13 -3.25", "O 6.33 -3.98 -0.91", "O 7.22 -1.95 -2.35", "O 7.34 -1.93 0.32", "Si -1.65 -3.98 -1.40", "O -1.21 -2.86 -2.46", "Si 1.29 1.41 -3.12", "O 8.53 0.34 -0.27", "O 7.23 2.61 -0.47", "O 3.07 -5.13 -2.60", "O 4.24 2.32 -4.28", "Si 7.47 -2.84 -0.98", "O 8.05 1.33 -2.70", "Si 8.38 1.71 -1.13", "Si -0.73 1.86 -1.02", "Si 1.41 -1.39 -4.21", "O -0.22 1.43 -2.52", "Si 2.12 -4.42 -3.72", "O 0.63 -4.95 -3.47", "O 0.26 3.03 -0.44", "O -1.39 -5.50 -1.97"]}}, "orbital_levels_from_the_vacuum_eV": {"about": "A thin slab's edges differ from a thick crystal's, and may be those of either face. An empty level within 1.2 eV of the vacuum is left out.", "r²SCAN+rVV10": {"clean_slab_over_the_whole_zone": {"highest_filled": -8.15, "lowest_empty": -1.94}, "free_adsorbate": {"highest_filled": -6.78}, "with_the_adsorbate_on_the_mesh": {"highest_filled": -7.47, "lowest_empty": -1.95, "shares_of_those_on_the_adsorbate": [0.95, 0.06]}}, "HSE06": {"clean_slab_over_the_whole_zone": {"highest_filled": -9.09, "lowest_empty": -1.75}, "free_adsorbate": {"highest_filled": -7.75}, "with_the_adsorbate_on_the_mesh": {"highest_filled": -8.37, "lowest_empty": -1.72, "shares_of_those_on_the_adsorbate": [0.95, 0.04]}}}, "runs_below": "They are those on the slab with its adsorbate, and any that ran out of memory. The references' had like inputs, and are left out with their warnings. The first steps were stopped after six on purpose, which our DFT code can call a failure.", "run_times": ["relaxations with a learned potential, and not DFT (112 atoms): 43 s on one shared H100.", "search for poses with the learned potential PET-MAD-S 1.6.0 and D3 (112 atoms): 1,483 s on 16 vCPUs (AMD EPYC).", "r²SCAN+rVV10 first steps from several poses in our DFT code, 3 runs (112 atoms): 160 to 373 s each on 8 vCPUs (AMD EPYC).", "r²SCAN+rVV10 relaxation in our DFT code, 4 runs (112 atoms): 27 to 140 s each on 8 vCPUs (AMD EPYC).", "r²SCAN+rVV10 single point in our DFT code, 3 runs (112 atoms): 97 to 166 s each on 8 vCPUs (AMD EPYC).", "rev-vdW-DF2 and RPBE single points in our DFT code (112 atoms): 46 s on 8 vCPUs (AMD EPYC).", "HSE06 single point in our DFT code (112 atoms): 14 s on one H100.", "ωB97M-V single point in our DFT code (112 atoms): 20 s on one H100."]}